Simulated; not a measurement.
{"material": "amorphous SiO₂/largely crystalline HfO₂ with an oxide layer of 50% Be and 50% Ge", "family": "dipole layers between amorphous silica and largely crystalline hafnia", "design": {"dopant": "Be", "codopant": "Ge", "share": 50}, "added_cations_1e14_per_cm2": {"Be": 3.63, "Ge": 3.63}, "method": "Learned potentials made this structure. NEP89 quenched the two films, and PET-MAD relaxed them, and then, with every mass set to 25 u, melted the middle of the stack at 5000 K, held it at 3200 K for 4.5 ps, cooled it to 1400 K in 9 ps and then to 100 K, and relaxed it. r²SCAN at 500 eV (PAW, Γ point, dipole correction) then relaxed it for up to 12 steps, towards 0.12 eV/Å. Atoms tagged 0 stayed where the potentials put them, and those tagged 2 moved as one body. The undoped stacks' and crystalline oxides' values were calculated beforehand in the DFT code, with the same PAW files. A threshold shift is the vacuum step of a blank, which is the same stack with a layer of HfO₂, less this stack's.", "check_against_measurements": "This method missed its check: for six elements, differences between mean shifts were 0.32 V off, where 0.25 was allowed and predicting no change gives 0.44. That supports a large change's direction, and not its size. The other quantities are unchecked. No measured shift was compared for Be. No measured shift was compared for Ge.", "limits": "There is no silicon channel, gate metal or fixed charge, and the layer was put at the interface by hand. The potentials have no explicit long-range electrostatics. PET-MAD's energies favour large dipoles more than r²SCAN's do, so it probably exaggerates differences between layers. The slab's free faces can set its gap. The melt's height is fixed by an assumed volume for each oxide, which the added thickness mostly repeats.", "note": "This is one small glass. Its step scatters from glass to glass by 0.6 to 1.2 V, depending on the layer, so only the mean of many is a prediction. A state's shares are as the DFT code divides it among the atoms, and another division would give other shares.", "zero_of_the_shifts": "The blank only adds HfO₂ to HfO₂, which should shift nothing, yet its vacuum step lies 0.26 ± 0.05 V from that of the stack with no layer, for an unknown cause. So the zero of these shifts is unsure by about that much, and those from the blank were mostly more negative than the measured ones.", "threshold_shift_of_all_cells_V": {"mean": 0.158, "standard_error": 0.072, "cells": 126, "mean_from_the_stack_with_no_layer": 0.423}, "r2SCAN": {"vacuum_step_hafnia_less_silica_eV": -1.821, "slab_gap_eV": 4.174, "highest_filled_state_shares": {"O": 0.94, "Si": 0.03, "Hf": 0.0, "Be": 0.02, "Ge": 0.0}, "lowest_empty_state_shares": {"O": 0.53, "Si": 0.01, "Hf": 0.21, "Be": 0.01, "Ge": 0.24}, "threshold_shift_V": -0.178, "largest_force_left_eV_per_angstrom": 0.243, "dopants": {"Be": {"effective_coordination_number": 2.91, "oxygen_bond_angstrom": 1.522, "share_of_its_oxygens_on_Si": 0.36, "share_of_its_oxygens_on_Hf": 0.82}, "Ge": {"effective_coordination_number": 4.17, "oxygen_bond_angstrom": 1.779, "share_of_its_oxygens_on_Si": 0.47, "share_of_its_oxygens_on_Hf": 0.47}}, "Si_O_Si_bridges": 41, "oxygens_on_one_Si": 14, "O_O_bonds": 0}, "HSE06_on_that_structure": {"vacuum_step_hafnia_less_silica_eV": -1.906, "slab_gap_eV": 5.368}, "structure_from_the_learned_potentials": {"cell_angstrom": [10.5, 10.5, 28.0], "elements": "O O O O Si O O Si O O O Si O O Si O O Si O O O O O O O O O O Si O Si O Si O O Si O Si O O O O Si O Si O O Si O O Si Si Si O O Si O O O O O Si Si O Si Si O Si Si Si O O O O O O O O O O O Hf Hf O Hf Hf O O O O O O O O O O O O O Hf O Hf O Hf O O O Hf O O O O Hf O O O O O Hf O Hf O Hf Hf Hf Hf Hf Hf Hf Hf O O O Hf Hf O O Hf O O O Hf O Hf O Be O Be O O O Be Be O Ge O Ge O Ge O O Ge O O", "tags": "10111101010011110011001101001001100010001001010101010111000000010100100111211111222121211122212122222212121112221111221211211111212212222222111211111111111111111111", "positions_angstrom": [[0.891, 1.91, 9.744], [8.316, 8.392, 5.313], [1.726, 2.792, 17.451], [1.797, 0.108, 12.534], [10.208, 2.664, 10.556], [8.574, 4.812, 12.621], [6.318, 6.711, 5.135], [4.715, 3.478, 10.107], [1.421, 1.264, 5.389], [4.708, 7.589, 11.512], [6.534, 1.057, 5.814], [5.37, 5.598, 5.826], [4.213, 9.81, 10.159], [4.388, 4.827, 9.226], [8.732, 8.907, 11.387], [8.945, 1.746, 11.127], [9.181, 1.003, 5.455], [1.27, 0.757, 8.686], [7.814, 9.803, 12.363], [8.382, 0.558, 14.656], [0.269, 9.429, 5.59], [5.67, 9.144, 5.622], [8.705, 7.448, 12.094], [3.482, 7.395, 9.142], [2.613, 5.385, 7.43], [6.664, 5.973, 11.364], [7.86, 4.992, 7.991], [8.038, 2.604, 7.172], [5.557, 6.549, 12.385], [3.978, 0.631, 5.59], [2.709, 4.539, 6.046], [9.077, 5.947, 10.129], [3.694, 8.305, 10.487], [3.137, 3.019, 6.343], [5.168, 0.045, 7.887], [8.206, 8.943, 8.214], [1.46, 10.012, 9.691], [0.126, 0.5, 5.972], [1.202, 4.577, 5.453], [2.591, 0.856, 7.759], [0.475, 3.514, 11.642], [9.595, 8.329, 7.635], [6.825, 8.054, 5.896], [7.993, 5.421, 17.702], [2.78, 1.459, 6.258], [4.404, 2.026, 9.393], [8.992, 4.563, 5.651], [8.272, 5.997, 11.54], [10.44, 6.802, 5.661], [6.483, 0.625, 10.135], [10.389, 5.257, 6.134], [1.313, 9.634, 11.276], [3.793, 6.082, 8.27], [10.249, 9.396, 11.484], [9.4, 3.516, 9.472], [7.231, 0.268, 13.526], [3.939, 5.173, 5.158], [8.042, 10.459, 7.648], [7.034, 8.044, 7.525], [0.086, 0.824, 7.585], [4.993, 6.322, 7.227], [9.786, 8.22, 6.02], [7.77, 4.099, 6.641], [8.222, 8.877, 9.836], [9.235, 4.966, 8.86], [5.029, 0.523, 9.411], [6.305, 4.276, 5.983], [5.329, 0.082, 6.264], [9.068, 4.714, 14.166], [7.97, 1.132, 6.536], [10.423, 5.112, 7.768], [2.292, 8.34, 11.319], [0.611, 1.21, 14.972], [9.894, 3.645, 19.223], [5.693, 7.132, 22.811], [2.189, 5.704, 15.896], [4.978, 8.995, 17.115], [4.806, 3.66, 19.232], [4.478, 10.494, 19.233], [8.044, 3.957, 15.207], [8.455, 1.88, 21.049], [1.735, 8.877, 22.437], [4.322, 0.129, 21.338], [7.018, 3.217, 17.863], [9.569, 3.63, 21.338], [5.954, 5.293, 18.677], [5.734, 5.375, 20.855], [1.96, 5.688, 18.49], [2.289, 8.513, 17.933], [4.49, 6.907, 19.146], [8.135, 7.126, 22.863], [2.883, 0.128, 22.862], [3.206, 5.379, 21.05], [7.671, 7.858, 16.164], [0.442, 7.13, 22.809], [10.194, 4.499, 16.819], [5.693, 3.628, 22.813], [0.485, 8.876, 20.852], [2.883, 3.628, 22.865], [1.735, 5.378, 22.437], [8.134, 0.128, 22.861], [6.987, 8.877, 22.439], [6.997, 0.253, 18.505], [1.735, 1.876, 22.437], [9.809, 7.303, 19.308], [0.483, 5.379, 20.851], [9.779, 0.14, 19.236], [0.326, 8.993, 18.52], [9.851, 9.756, 16.707], [3.206, 1.88, 21.049], [8.457, 8.878, 21.048], [8.455, 5.379, 21.047], [1.357, 3.908, 15.721], [4.274, 1.604, 17.344], [4.913, 5.428, 16.962], [3.415, 3.447, 15.745], [8.134, 3.63, 22.865], [5.733, 1.87, 20.855], [5.847, 8.31, 15.278], [0.483, 1.869, 20.853], [9.707, 7.923, 15.481], [6.942, 7.305, 18.652], [6.986, 1.876, 22.439], [6.055, 9.095, 18.835], [3.305, 10.271, 17.36], [0.06, 5.557, 18.611], [0.298, 1.84, 18.719], [3.966, 5.274, 15.048], [4.32, 3.629, 21.341], [5.755, 1.827, 18.715], [2.883, 7.128, 22.863], [5.734, 8.876, 20.855], [1.596, 0.317, 18.308], [9.572, 0.129, 21.336], [6.986, 5.378, 22.439], [3.206, 8.878, 21.048], [0.443, 3.63, 22.807], [4.321, 7.13, 21.338], [5.693, 0.129, 22.811], [0.442, 0.128, 22.809], [9.386, 2.039, 17.036], [3.258, 6.808, 17.547], [9.439, 6.201, 14.625], [9.572, 7.129, 21.336], [6.34, 3.365, 10.518], [3.257, 2.698, 17.056], [0.482, 8.916, 14.341], [0.983, 3.86, 12.959], [3.77, 3.498, 11.38], [6.756, 1.631, 12.788], [4.57, 5.388, 13.054], [3.482, 4.331, 12.521], [7.783, 6.943, 17.452], [10.46, 3.835, 14.181], [8.459, 3.808, 16.939], [2.837, 10.24, 15.406], [7.181, 1.927, 11.086], [0.042, 7.307, 17.092], [9.622, 0.764, 15.826], [2.35, 4.288, 13.596], [4.099, 7.267, 15.441], [1.526, 10.308, 14.258], [6.232, 7.18, 13.701], [6.054, 10.016, 14.343]]}, "structure_after_r2SCAN": {"cell_angstrom": [10.5, 10.5, 28.0], "elements": "O O O O Si O O Si O O O Si O O Si O O Si O O O O O O O O O O Si O Si O Si O O Si O Si O O O O Si O Si O O Si O O Si Si Si O O Si O O O O O Si Si O Si Si O Si Si Si O O O O O O O O O O O Hf Hf O Hf Hf O O O O O O O O O O O O O Hf O Hf O Hf O O O Hf O O O O Hf O O O O O Hf O Hf O Hf Hf Hf Hf Hf Hf Hf Hf O O O Hf Hf O O Hf O O O Hf O Hf O Be O Be O O O Be Be O Ge O Ge O Ge O O Ge O O", "tags": "10111101010011110011001101001001100010001001010101010111000000010100100111211111222121211122212122222212121112221111221211211111212212222222111211111111111111111111", "positions_angstrom": [[0.974, 1.962, 9.693], [8.316, 8.392, 5.313], [2.004, 3.208, 17.057], [1.794, 0.254, 12.279], [10.178, 2.552, 10.46], [8.553, 4.981, 12.591], [6.318, 6.711, 5.135], [4.773, 3.501, 10.072], [1.421, 1.264, 5.389], [4.864, 7.829, 11.419], [6.534, 1.057, 5.814], [5.37, 5.598, 5.826], [4.047, 9.917, 10.079], [4.357, 4.867, 9.268], [8.73, 8.973, 11.369], [8.928, 1.507, 10.744], [9.181, 1.003, 5.455], [1.27, 0.757, 8.686], [8.105, 10.023, 12.422], [8.229, 0.906, 14.74], [0.269, 9.429, 5.59], [5.67, 9.144, 5.622], [8.327, 7.555, 12.028], [3.503, 7.417, 9.123], [2.613, 5.385, 7.43], [6.514, 5.873, 11.362], [7.86, 4.992, 7.991], [8.038, 2.604, 7.172], [5.418, 6.599, 12.282], [3.978, 0.631, 5.59], [2.709, 4.539, 6.046], [8.996, 5.986, 10.101], [3.709, 8.378, 10.426], [3.137, 3.019, 6.343], [5.168, 0.045, 7.887], [8.206, 8.943, 8.214], [1.327, 9.967, 9.633], [0.126, 0.5, 5.972], [1.202, 4.577, 5.453], [2.591, 0.856, 7.759], [0.229, 3.283, 11.725], [9.595, 8.329, 7.635], [6.825, 8.054, 5.896], [8.325, 6.004, 17.604], [2.78, 1.459, 6.258], [4.389, 2.094, 9.305], [8.992, 4.563, 5.651], [8.126, 6.058, 11.467], [10.44, 6.802, 5.661], [6.357, 0.577, 10.185], [10.389, 5.257, 6.134], [1.31, 9.588, 11.216], [3.793, 6.082, 8.27], [10.315, 9.11, 11.501], [9.415, 3.531, 9.464], [7.336, 0.532, 13.421], [3.939, 5.173, 5.158], [8.042, 10.459, 7.648], [7.034, 8.044, 7.525], [0.086, 0.824, 7.585], [4.993, 6.322, 7.227], [9.786, 8.22, 6.02], [7.77, 4.099, 6.641], [8.223, 8.979, 9.829], [9.235, 4.966, 8.86], [4.95, 0.576, 9.375], [6.305, 4.276, 5.983], [5.329, 0.082, 6.264], [9.143, 5.067, 14.088], [7.97, 1.132, 6.536], [10.423, 5.112, 7.768], [2.345, 8.345, 11.302], [0.514, 1.488, 14.53], [10.066, 4.185, 18.96], [5.889, 7.733, 22.556], [2.438, 6.218, 15.524], [5.282, 9.664, 16.838], [4.989, 4.259, 18.965], [4.685, 11.085, 18.983], [8.092, 4.504, 15.209], [8.652, 2.482, 20.793], [1.932, 9.478, 22.182], [4.518, 0.73, 21.083], [7.272, 3.837, 17.812], [9.766, 4.232, 21.082], [6.244, 5.866, 18.48], [5.93, 5.976, 20.6], [2.155, 6.095, 18.205], [2.518, 9.058, 17.718], [4.666, 7.513, 18.922], [8.331, 7.728, 22.608], [3.079, 0.729, 22.606], [3.403, 5.98, 20.794], [7.889, 8.265, 15.915], [0.638, 7.731, 22.554], [10.447, 4.99, 16.615], [5.889, 4.229, 22.557], [0.682, 9.478, 20.597], [3.08, 4.229, 22.61], [1.931, 5.979, 22.182], [8.331, 0.729, 22.606], [7.184, 9.478, 22.183], [7.218, 0.873, 18.308], [1.932, 2.477, 22.182], [10.013, 7.905, 19.058], [0.68, 5.98, 20.596], [10.012, 0.728, 18.978], [0.554, 9.56, 18.284], [10.04, 10.18, 16.49], [3.402, 2.481, 20.793], [8.654, 9.479, 20.793], [8.651, 5.98, 20.792], [1.619, 4.428, 15.433], [4.542, 2.129, 17.03], [5.298, 6.143, 16.751], [3.806, 4.12, 15.523], [8.33, 4.231, 22.61], [5.93, 2.471, 20.6], [5.997, 8.664, 15.164], [0.679, 2.47, 20.598], [9.942, 8.258, 15.28], [7.138, 7.903, 18.427], [7.182, 2.478, 22.184], [6.279, 9.714, 18.596], [3.515, 10.831, 17.086], [0.243, 6.118, 18.366], [0.545, 2.39, 18.437], [4.344, 5.922, 14.908], [4.517, 4.23, 21.086], [5.943, 2.419, 18.473], [3.08, 7.729, 22.607], [5.93, 9.477, 20.6], [1.833, 0.844, 18.109], [9.768, 0.73, 21.081], [7.183, 5.979, 22.184], [3.402, 9.479, 20.793], [0.639, 4.231, 22.552], [4.518, 7.731, 21.083], [5.89, 0.73, 22.556], [0.639, 0.73, 22.554], [9.6, 2.51, 16.811], [3.407, 7.327, 17.368], [9.646, 6.566, 14.374], [9.768, 7.73, 21.081], [6.44, 3.374, 10.258], [3.542, 3.216, 16.696], [0.779, 9.156, 14.201], [0.828, 3.633, 12.985], [4.008, 3.427, 11.458], [6.929, 1.867, 12.621], [4.221, 5.608, 12.84], [3.428, 4.23, 12.533], [8.013, 7.49, 17.274], [10.44, 4.095, 14.188], [8.734, 4.337, 16.859], [2.908, 10.847, 15.186], [7.214, 1.933, 10.876], [0.333, 7.745, 16.882], [9.677, 1.18, 15.634], [2.232, 3.986, 13.467], [4.142, 7.925, 15.411], [1.611, 10.662, 14.034], [5.956, 7.045, 13.788], [6.082, 10.193, 14.01]]}, "run_times": ["melt and quench of 2 cells with the learned potential PET-MAD, 64 runs (164 atoms): 3,076 to 6,267 s each on 4 vCPUs (AMD EPYC).", "r²SCAN relaxation, 128 runs (164 atoms): 103 to 547 s each on 16 vCPUs (AMD EPYC, Intel Xeon).", "HSE06 single point, 4 runs (164 atoms): 415 to 1,285 s each on 16 vCPUs (AMD EPYC, Intel Xeon)."]}